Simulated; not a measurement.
{"formula": "Dy2CoSi2", "space_group": "C2/m", "property": "plasma frequency and Fermi velocity", "method": {"name": "r²SCAN", "program": "Our DFT code and BoltzTraP2 26.3.1", "known_error": "In our tests on 28 metals, its plasma frequencies missed the measured ones by 13% in the median and were mostly too high, most of all in the magnets Fe and FeSn, at 1.7 and 2.6 times the measured."}, "notes": ["BoltzTraP2 interpolated the bands from 1472 irreducible k-points. The sums over the Fermi surface are at 300 K, without spin–orbit coupling. The plasma frequency is Drude's, unscreened. All electrons are taken to have one mean free path λ, which isn't calculated. Correlations that make electrons heavier are left out.", "These are the figures of the magnetic order that is given, and can change much with that order.", "The remaining notes are on the crystal's structure and ground state.", "Dy is calculated as trivalent, with its 4f electrons held in the core, so their moment and levels are left out. Its PAW file is pslibrary's, regenerated with an added f projector that was set by agreement with VASP.", "r²SCAN puts the magnetic metals Cr, Fe and Co too low in energy beside many of their compounds, so one that has been made can seem unstable, most of all where that element is among its competing phases.", "r²SCAN can give a metal moments that are too large, or that the real one lacks, and can choose the wrong order."], "caution": "The crystal's structure or ground state is in some doubt; see the notes after the results.", "values": {"plasma_frequency_eV": 1.56, "rms_fermi_velocity_1e5_m_per_s": 1.97, "resistivity_times_mean_free_path_1e-16_ohm_m2": 46.0, "lowest_plasma_frequency_eV": 1.01, "highest_plasma_frequency_eV": 2.14, "resistivity_times_mean_free_path_along_best_axis_1e-16_ohm_m2": 25.9, "resistivity_times_mean_free_path_along_worst_axis_1e-16_ohm_m2": 102}, "structure": {"cell": {"a": 10.376, "b": 4.144, "c": 9.977, "beta": 119.26}, "sites": [["Dy", "4i", 0.0018, 0, 0.3285], ["Dy", "4i", 0.188, 0, 0.1023], ["Co", "4i", 0.2724, 0, 0.6262], ["Si", "4i", 0.3464, 0, 0.4347], ["Si", "4i", 0.4989, 0, 0.1262]], "relaxed_in": "r²SCAN", "starting_structure": "a measured one from the Crystallography Open Database"}, "ground_state": {"method": "r²SCAN", "program": "our DFT code", "energy_above_hull_meV_per_atom": 24, "magnetic_order_without_4f_moments": "antiferromagnetic"}, "notes_on_the_results": {"notes": ["The plasma frequency is 2.14 eV along b, 1.30 at 12° from the normal to the ab plane and 1.01 at 12° from a, with a root mean square of 1.56. On their own k-mesh, these sums have 0.45 states per eV and atom at the Fermi level.", "The resistivity times λ is 25.9 × 10⁻¹⁶ Ω m² along b, 59.6 at 5° from the normal to the ab plane and 102 at 5° from a, with a harmonic mean of 46.0.", "The remaining notes are on the crystal's structure and ground state.", "In its magnetic order, a distortion shifts atoms by up to 0.01 Å, which is averaged out in the structure that is given."]}, "run_times": {"this_property": ["Our DFT code, r²SCAN single point with band energies, 20 runs (40 atoms, 144 k-points, spin-polarised): from 2.2 min (bands at 35 k-points) to 6.3 min (bands at 245 k-points) on 16 vCPUs (AMD EPYC), summing to 1.7 h.", "BoltzTraP2, band interpolation and Boltzmann transport, 5 runs (40 atoms): from 3 s (36 bands, 35 irreducible k-points) to 17 s (38 bands, 1,472 irreducible k-points) on 4 vCPUs (AMD EPYC), summing to 38 s.", "Together these used 27 vCPU-hours."]}}